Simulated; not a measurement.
{"formula": "KNaAgBr3", "space_group": "P2_1/m", "property": "effective masses", "method": {"name": "r²SCAN+rVV10 without spin–orbit coupling or phonons, as the bare bands' conductivity masses, averaged over each edge's carriers at 300 K", "program": "The DFT code and BoltzTraP2 26.3.1", "known_error": "We have no test on bands as narrow as its holes', whose masses depend strongly on the functional, and whose real carriers often hop as small polarons, while in our tests the electrons' masses of 12 semiconductors were 8% off HSE06's."}, "notes": ["A carrier's mass is the harmonic mean over directions.", "The distance to the next band is the least at one k-point, among the states within 0.1 eV of the edge.", "Values are capped at 50 mₑ. A heavier mass is only rough, and the interpolation's noise can make it far too light.", "The remaining notes are on the crystal's structure and ground state.", "r²SCAN+rVV10 puts Cu's and Ag's filled d levels too high, so such a compound's gap is typically 1 to 2 eV too narrow, and can close."], "structure": {"cell": {"a": 8.704, "b": 4.289, "c": 9.716, "beta": 105.69}, "sites": [["K", "2e", 0.2053, 0.25, 0.228], ["Na", "2e", 0.661, 0.25, 0.1368], ["Ag", "2e", 0.0896, 0.25, 0.5877], ["Br", "2e", 0.0967, 0.25, 0.863], ["Br", "2e", 0.548, 0.25, 0.83], ["Br", "2e", 0.7539, 0.25, 0.4816]], "relaxed_in": "r²SCAN+rVV10", "starting_structure": "a calculated one from the Alexandria database"}, "values": {"electron_mass_mₑ": 0.53, "electron_masses_by_direction_mₑ": {"along b": 0.42, "at 2° from a": 0.57, "at 2° from the normal to the ab plane": 0.65}, "electron_density_of_states_mass_mₑ": 0.51, "effective_density_of_conduction_states_at_300_K_per_cm3": 9.2e+18, "conduction_bottom_at": "Γ", "distance_to_the_next_conduction_band_eV": 2.26, "hole_mass_mₑ": 3.1, "hole_masses_by_direction_mₑ": {"along b": 1.1, "at 7° from [101]": 13, "along [10−1]": "over 50"}, "hole_density_of_states_mass_mₑ": 5.1, "effective_density_of_valence_states_at_300_K_per_cm3": 2.9e+20, "valence_top_at": "Γ", "distance_to_the_next_valence_band_eV": 0.01}, "ground_state": {"method": "r²SCAN+rVV10", "program": "dft", "energy_above_hull_meV_per_atom": 33, "magnetic_order": "none"}, "notes_on_the_results": {"notes": ["Holes, whose edge lies at Γ: 1.14 mₑ along b, 12.6 at 7° from [101] and 55 along [10−1], with a harmonic mean of 3.08. Their density-of-states mass, with all bands and valleys, is 5.08 mₑ. At the edge's own wavevector, the next band lies 0.07 eV lower. Among the states within 0.1 eV of the edge, that vertical distance falls to about 0.01 eV."]}, "run_times": {"this_property": ["r²SCAN+rVV10 single point with band energies, 5 runs (12 atoms, 30 k-points): from 7 s (bands at 50 k-points) to 24 s (bands at 320 k-points) on 16 vCPUs (Intel Xeon), summing to 71 s.", "r²SCAN+rVV10 single point with band energies (12 atoms, 30 k-points, bands at 12 k-points): 16 s on 4 vCPUs (Intel Xeon).", "BoltzTraP2, band interpolation and Boltzmann transport (12 atoms, 7 bands, 447 irreducible k-points): 16 s on 4 vCPUs (Intel Xeon).", "Together these used 21 vCPU-minutes."]}}